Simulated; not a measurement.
{"formula": "CdIn4As4Se", "space_group": "R3m", "property": "pair of antisites", "of": {"defect": "Cd and In on each other's sites", "charge": 0}, "method": {"name": "r²SCAN+rVV10 supercell, relaxed in a fixed cell", "program": "dft", "known_error": "It wasn't checked against measurement; in our tests larger cells changed it by up to 0.52 eV, and may change it by more where the two atoms aren't neighbours or leave their sites."}, "notes": ["Two nearby atoms of unlike elements, from among As, Cd and In, were exchanged in a supercell of 70 atoms that repeats every 11.4 Å, and all atoms were relaxed in the fixed cell.", "Only the neutral defect was calculated, though in a crystal with a gap a charged one may cost less.", "An element's sites are numbered in the order in which the structure lists them."], "caution": "The crystal's structure or ground state is in some doubt; see the notes after the results.", "structure": {"cell": {"a": 4.299, "c": 52.852}, "sites": [["Cd", "3a", 0, 0, 0], ["In", "3a", 0, 0, 0.1983], ["In", "3a", 0, 0, 0.3986], ["In", "3a", 0, 0, 0.5978], ["In", "3a", 0, 0, 0.7984], ["As", "3a", 0, 0, 0.049], ["As", "3a", 0, 0, 0.2484], ["As", "3a", 0, 0, 0.4488], ["As", "3a", 0, 0, 0.8486], ["Se", "3a", 0, 0, 0.6474]], "relaxed_in": "r²SCAN+rVV10", "starting_structure": "a calculated one, made by putting other elements into a structure from the Materials Project or the Crystallography Open Database and relaxing it with the learned potential PET-OMat"}, "values": {"energy_to_exchange_two_nearby_atoms_eV": 0.24}, "ground_state": {"method": "r²SCAN+rVV10", "program": "dft", "energy_above_hull_meV_per_atom": 8, "magnetic_order": "none"}, "notes_on_the_results": {"notes": ["The cheapest pair is Cd–In3 (4.41 Å), whose exchange takes 0.24 eV.", "The mean distance to the atoms that were nearest to each site goes from 2.66 to 2.63 Å with In on Cd's site (1 As and 3 Se) and from 2.62 to 2.62 Å with Cd on In3's site (3 As and 1 Se).", "The crystal's gap in r²SCAN+rVV10 is 0.14 eV, and the swap leaves no level deep in it, and no free electrons or holes.", "A learned potential (PET-OMat) gave DFT its first guesses, and found no other low minimum by pushing the atoms around this pair, leaving aside any in which it goes back. Also relaxed: Cd–In1 (7.56 Å), 0.28 eV higher; Cd–In4 (7.39 Å), 0.44 eV higher; Cd–In2 (4.25 Å), 0.48 eV higher. Further pairs were relaxed only with that potential, which puts As3–In2 (2.65 Å), As4–In4 (2.65 Å), As1–In2 (2.63 Å) and 16 more higher, though it can misrank them.", "The remaining notes are on the crystal's structure and ground state.", "In r²SCAN+rVV10, a gap as narrow as this crystal's is often half the real one, or less."]}, "run_times": {"this_property": ["The learned potential PET-OMat, relaxations of a supercell with an antisite pair (70 atoms, 23 defect positions): 68 s on 16 vCPUs (AMD EPYC).", "r²SCAN+rVV10 relaxation in a fixed cell, 5 runs (70 atoms, 8 k-points): from 85 s to 2.4 min (both of those: 4 steps) on 16 vCPUs, summing to 8.4 min.", "r²SCAN+rVV10 single point, 9 runs (70 atoms): from 89 s (8 k-points, spin-polarised) to 2.8 min (24 k-points) on 16 vCPUs, summing to 17 min.", "r²SCAN+rVV10 single point, 2 runs (10 atoms): 26 s (56 k-points) and 71 s (168 k-points) on 4 vCPUs (Intel Xeon 6975P-C).", "Together these used 7.1 vCPU-hours.", "Its runs, timed or not, include those on the perfect crystal."]}}